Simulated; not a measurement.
{"property": "binding energies and charge levels of a defect pair", "host": "wurtzite GaN", "formula": "GaN", "space_group": "P6_3mc", "defect": "Be on a site of Ga next to Ge on a site of Ga", "symbol": "Be_Ga–Ge_Ga", "method": "The defects' values and the gaps are calculated by DFT, and not measured. The main ones are the hybrid HSE06's, with r²SCAN's beside them where those were obtained. The program is the DFT code, a plane-wave PAW code, at 420 eV, with one mean-value k-point in each supercell. In every functional the cell is held at r²SCAN's lattice, and the host's sites and the distances between them are r²SCAN's. At each charge r²SCAN relaxed many starts in the small cell (sites, bonds made or broken, spins and random moves), and the best of those in the main cell. HSE06 then relaxed the best few at the charges that might be stable, with further starts where a carrier might settle on one atom. Charged cells have Kumagai and Oba's correction (Phys. Rev. B 89, 195205), by our own code, with the static permittivity. Band edges are the perfect crystal's in the same functional, a hybrid's from a coarse mesh plus r²SCAN's change to a fine one, and they aren't shifted to the measured gap. As a check of the size, r²SCAN's lowest structures were relaxed again in the large cell. There is no spin–orbit coupling, dispersion term or vibrational energy. Each run's spin is collinear and fixed. Open shells with no net spin were tried only on dangling bonds in a covalent crystal, or where some moments had turned over by themselves. Holes on separate anions were mostly tried only with parallel spins, so their net spin is undecided.", "known_error": "Against 60 measured levels of pairs, most of them in Si and none a deep one in an oxide, this method's HSE06 missed by 0.09 eV on average and by at most 0.42, so close levels or spins may be in the wrong order, and 14 of the 60 came out metastable or at or beyond a band's edge. Against 18 measured binding energies HSE06 missed by 0.21 eV on average and by at most 0.74, nearly always binding too strongly. Other functionals' values weren't checked against measurements. Levels in wide-gap oxides and nitrides are probably less sure, since they move with the share of exact exchange. The large cell moved about 95% of r²SCAN's levels and bindings by 0.09 eV or less, though it tends to move a layered host's further. Searching 61 defects again, with three times the random moves, found a lower state in HSE06 for 5 of them, by 0.2 to 0.5 eV, and at 7 of 183 stable charges.", "definitions": "The two parts are nearest neighbours of their kinds of site, and an interstitial lies beside its partner or on an atom beside it. A binding energy is the separate parts' energy less the pair's, so it's positive where they attract. At a fixed charge the parts share it in the cheapest way that their counted states allow, which may leave a hole (h⁺) or an electron (e⁻) to the crystal. At a given Fermi level each has its own stable charge, and electrons come and go at that level. A neutral defect is the lowest of its neutral state and its charged ones with their carriers given to the crystal, at the band's edge or self-trapped. Each charge has the lowest sites, shape and spin that were found for it, so a level may join states on unlike sites. Levels are thermodynamic. Stable charges, structures and unlabelled values are HSE06's. A level at or just beyond an edge is of a localised state, and may lie inside the real gap, above all where HSE06's is too narrow. Another functional's values are for the same charges, from its own valence band, and may lie outside its own gap. They're left out where no such state was obtained in it, or its lowest isn't counted. A state isn't counted if a carrier has over 30% of its weight spread on the far half of the atoms, so shallow, hydrogen-like levels are missing, and such a donor or acceptor shows as charged across the gap. Nor is one in which the host breaks down at an extreme charge, by joining its anions with more holes than the parts bring or by further atoms leaving their sites, though most that have a milder charge's shape do count, as do most pairs with v_O at +2. Such states weren't searched in full. A state's energy is its cell's less the perfect cell's, with its electrons exchanged at the valence band's top and no reservoir for its atoms. Its nearest atoms are in Å from its middle. An atom's moment is the spin in its share of the cell, which can be a neighbour's dangling bond's. A small v is a vacancy.", "notes_with_values_in_HSE06_unless_they_name_another_method": [], "band_gap_eV": {"HSE06": 3.2, "r2SCAN": 2.35}, "binding_energies": {"at_fixed_charge": [{"reaction": "Be_Ga(-1) + Ge_Ga(+1) → Be_Ga–Ge_Ga(0)", "binding_eV": {"HSE06": 0.5, "r2SCAN": 0.49, "r2SCAN_in_the_large_cell": 0.49}}], "by_fermi_level_in_HSE06": [{"fermi_level": "the valence band's top", "reaction": "Be_Ga(0) + Ge_Ga(+1) + e⁻ → Be_Ga–Ge_Ga(0)", "binding_eV": {"HSE06": 0.09}}, {"fermi_level": "mid-gap", "reaction": "Be_Ga(-1) + Ge_Ga(+1) → Be_Ga–Ge_Ga(0)", "binding_eV": {"HSE06": 0.5}}, {"fermi_level": "the conduction band's bottom", "reaction": "Be_Ga(-1) + Ge_Ga(+1) → Be_Ga–Ge_Ga(0)", "binding_eV": {"HSE06": 0.5}}], "between_neutral_defects_in_HSE06": {"binding_eV": {"HSE06": 3.29}, "with_their_carriers_in_the_crystal": ["Ge_Ga(+1)"]}, "further_apart_in_r2SCAN": {"charge": 0, "about": "Some pairings beyond nearest neighbours, on the nearest pair's kinds of site, each relaxed once at its spin, with no search. A negative energy means that it's bound more strongly.", "pairings": [{"sites_apart_Å": 4.5, "energy_above_the_nearest_pair_eV": {"r2SCAN": 0.14}}, {"sites_apart_Å": 4.5, "energy_above_the_nearest_pair_eV": {"r2SCAN": 0.15}}]}}, "stable_charges_in_HSE06": [0], "charge_transition_levels": [], "parts_alone": {"Be_Ga": {"stable_charges_in_HSE06": [0, -1], "charge_transition_levels": [{"transition": "(0/-1)", "above_valence_band_eV": {"HSE06": 0.41, "r2SCAN": -0.09}, "below_conduction_band_in_HSE06_eV": 2.79}]}, "Ge_Ga": {"stable_charges_in_HSE06": [1], "charge_transition_levels": []}}, "states": [{"method": "HSE06", "charge": 1, "stable_for_fermi_levels_eV": null, "net_spin_μB": 1, "structure": "One Be lies 0.43 Å from a 4-fold site of Ga, with 3 N at 1.69 to 1.76 Å. One Ge lies on a 4-fold site of Ga, with 4 N at 1.87 to 1.89 Å. Those two atoms are 2.94 Å apart. Its largest moments, in μB, are 0.80 on N.", "energy_eV": {"HSE06": 3178.541}, "of_which_Kumagai_Oba_correction_eV": 0.088}, {"method": "HSE06", "charge": 0, "stable_for_fermi_levels_eV": [0.0, 3.2], "net_spin_μB": 0, "structure": "One Be lies on a 4-fold site of Ga, with 4 N at 1.80 to 1.94 Å. One Ge lies on a 4-fold site of Ga, with 4 N at 1.86 to 1.91 Å. Those two atoms are 3.16 Å apart.", "energy_eV": {"HSE06": 3178.471}, "of_which_Kumagai_Oba_correction_eV": 0, "nearest_atoms": ["Be -0.77 0.45 -1.30", "Ge 0.77 -0.45 1.30", "N 0.70 -0.41 -1.86", "N -2.27 -0.41 -1.84", "N -0.78 2.17 -1.84", "N -0.73 0.42 0.64", "N 2.34 0.42 0.72", "N 0.81 -2.24 0.72", "N 0.80 -0.46 3.21"]}], "search": {"charges_tried": [-2, -1, 0, 1, 2], "r2SCAN_relaxations_in_the_small_cell": 236, "r2SCAN_relaxations_in_the_main_cell": 18, "HSE06_relaxations": 4}, "host_crystal": {"lattice": "relaxed in r²SCAN", "primitive_cell_Å": ["3.1830 0.0000 0.0000", "-1.5915 2.7566 0.0000", "0.0000 0.0000 5.1833"], "atoms_Å": ["Ga 0.0000 1.8377 0.0001", "Ga 1.5915 0.9189 2.5917", "N 0.0000 1.8377 1.9530", "N 1.5915 0.9189 4.5447"], "static_permittivity_in_r2SCAN_xx_yy_zz": [9.6, 9.6, 10.6], "supercells": {"small": {"atoms": 72, "nearest_image_Å": 9.9}, "main": {"atoms": 156, "nearest_image_Å": 12.6, "matrix": [[3, -1, 1], [-2, -3, 2], [1, -2, -2]], "k_point": [0.23, 0.27, 0.25]}, "large": {"atoms": 312, "nearest_image_Å": 16.4}}}, "run_times": ["search of many r²SCAN relaxations, four at a time, in the small cell, 9 runs (72 atoms): 607 to 1,145 s each on 16 vCPUs (AMD EPYC).", "r²SCAN relaxation, in the main cell, 23 runs: 49 to 211 s each on 8 vCPUs (AMD EPYC).", "HSE06 band edges, in the primitive cell (4 atoms): 11 s on 32 vCPUs (AMD EPYC).", "r²SCAN band edges, in the primitive cell, 2 runs (4 atoms): 6 to 9 s each on 32 vCPUs (AMD EPYC).", "HSE06 relaxation, in the main cell, 5 runs: 6 to 23 s each on one H100.", "r²SCAN relaxation, in the large cell: 58 s on 32 vCPUs (AMD EPYC).", "r²SCAN relaxation, in the large cell, 2 runs: 6 to 14 s each on one H100."]}